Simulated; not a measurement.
{"material": "amorphous Si₉₄Zr₆ oxynitride with 28% N", "family": "silicate glasses and oxynitrides", "design": {"base": "Si", "second": "Zr", "second_percent": 6, "third": null, "third_percent": 0, "fourth": null, "fourth_percent": 0, "nitrogen": 28}, "nominal_atomic_percent": {"N": 17.83, "O": 45.86, "Si": 34.13, "Zr": 2.18}, "method": "The learned potential PET-MAD-S 1.6 cooled 6 melts of about 101 atoms (starting temperature 3700 to 4300 K) at 82 to 95 K/ps, with its pressure corrected to DFT's, to 45% of their starting temperature, and then to 300 K in a few ps. r²SCAN+rVV10 then relaxed each glass's atoms and volume at 0 K. Springs kept the hot anions from pairing. So fast a quench leaves more disorder than a real glass has, and the composition may really crystallise or unmix. VASP then calculated the cells in r²SCAN+rVV10 at one k-point, without spin. A cell counts as relaxed if no force is over 0.15 eV/Å. A learned potential proposes how the ions follow a strain or a field, and directions in which it slides are pinned. That can leave one cell's modulus a fifth too high. The moduli are Voigt's averages, an upper bound. Neighbours are counted within 1.32 times the cation's usual distance to its three nearest anions, and their means are over the cations. The mean bond length averages each kind of bond's median. The formation energy is from the elements' crystals and molecules, whose runs had their own cutoff and k-meshes, with no correction. The electrons' responses are plain r²SCAN's. The spectrum is of independent electrons on a finer mesh, with the empty bands raised by HSE06's shift. Tauc's line is fitted where α is 30,000 to 200,000 per cm, and no gap is given where it ends well below the cells' lowest transitions. The index is at 633 nm, from ε∞ in a finite field, with that spectrum's dispersion.", "check_against_measurements": {"summary": "Against measurements on dense films and bulk glasses of oxides and oxynitrides, this method's mean error, and its root-mean-square error in a change, were: density 1% low and 5% (45 cases); Young's modulus 18% low and 21% (29 cases); index 1% high and 3% (34 cases); dielectric constant κ 3% low and 37% (76 cases); Tauc gap 13% low and 23% (31 cases, and 1 with no value). Over amorphous materials of all sorts, they were 1% high and 2% for 50 bond lengths, and 1% high and 13% for 53 coordination numbers. No formation energy or thermal conductivity was compared.", "properties": {"density": {"bar": "met", "least_change_taken_as_resolved": "12%"}, "Young's modulus": {"bar": "missed, with an error in a change of 21% (23% among films), against a bar of 11% and 64% for predicting no change", "least_change_taken_as_resolved": "26%"}, "refractive index": {"bar": "missed, with an error in a change of 4.1% among films, against a bar of 3.5% and 19% for predicting no change", "least_change_taken_as_resolved": "7%"}, "dielectric constant κ": {"bar": "missed, with an error in a change of 37% (45% among films), against a bar of 15% and 90% for predicting no change", "least_change_taken_as_resolved": "57%"}, "Tauc gap": {"bar": "missed, with an error in a change of 23%, against a bar of 9% and 39% for predicting no change", "least_change_taken_as_resolved": "26%"}, "mean bond length": {"bar": "missed, with an error in a change of 2.7% among films, against a bar of 2% and 22% for predicting no change", "least_change_taken_as_resolved": "4%"}, "mean coordination number": {"bar": "missed, with an error in a change of 13% (15% among films), against a bar of 10% and 69% for predicting no change", "least_change_taken_as_resolved": "17%"}}}, "density_g_per_cm3": {"mean": 2.689, "standard_error": 0.029, "cells": 6}, "youngs_modulus_gpa": {"mean": 108.745, "standard_error": 5.449, "cells": 6}, "refractive_index": {"mean": 1.669, "standard_error": 0.009, "cells": 4}, "static_dielectric_constant": {"mean": 5.574, "standard_error": 0.145, "cells": 4}, "tauc_gap_ev": {"mean": 4.818, "standard_error": 0.133, "cells": 4}, "mean_coordination": {"mean": 4.045, "standard_error": 0.014, "cells": 6}, "mean_bond_length_angstrom": {"mean": 1.693, "standard_error": 0.002, "cells": 6}, "formation_energy_ev_per_atom": {"mean": -2.369, "standard_error": 0.009, "cells": 6}, "reuss_lower_bound_on_youngs_modulus_gpa": 86.32, "neighbours": {"N": {"Si": {"number": 2.769, "median_distance_angstrom": 1.728}, "Zr": {"number": 0.185, "median_distance_angstrom": 2.147}}, "O": {"Si": {"number": 1.892, "median_distance_angstrom": 1.628}, "Zr": {"number": 0.162, "median_distance_angstrom": 2.02}}, "Si": {"N": {"number": 1.444, "median_distance_angstrom": 1.728}, "O": {"number": 2.541, "median_distance_angstrom": 1.628}}, "Zr": {"N": {"number": 1.538, "median_distance_angstrom": 2.147}, "O": {"number": 3.462, "median_distance_angstrom": 2.02}}}, "spectrum": {"note": "Near and below the gap it includes the defect states that so fast a quench leaves.", "photon_energy_ev": [3.8, 4.3, 4.8, 5.3, 5.8, 6.3, 6.8, 7.3, 7.8], "epsilon_2": [0.007, 0.008, 0.015, 0.072, 0.168, 0.339, 0.529, 0.681, 0.942]}, "notes_on_the_results": {"remarks": ["HSE06's highest filled and lowest empty levels at Γ, which may be a defect's, lie 3.53, 4.68, 5.09, 3.88 eV apart in the cells. It puts the six levels on each side of the gap 1.07 eV further apart, on average, than r²SCAN does.", "Tauc's line is fitted to the cells' mean r²SCAN spectrum of independent electrons, raised by that much, where α is 30,000 to 200,000 cm⁻¹. α first reaches 10,000 cm⁻¹ at 5.30 eV and 100,000 cm⁻¹ at 7.05 eV.", "The cells' own indices are 1.682, 1.657, 1.650, 1.689, and those cells' mean density is 2.690 g/cm³."]}, "run_times": ["melt and quench on the learned potential PET-MAD-S 1.6 (with VASP's single points, to correct its pressure), 6 runs (99 to 102 atoms): 3,388 to 11,567 s each on 4 vCPUs (AMD EPYC, Intel Xeon).", "r²SCAN+rVV10 relaxation in VASP, 6 runs (99 to 102 atoms): 257 to 473 s each on 16 vCPUs (AMD EPYC, Intel Xeon).", "r²SCAN response to a field in VASP, 4 runs (99 to 102 atoms): 984 to 2,147 s each on 16 vCPUs (AMD EPYC, Intel Xeon).", "r²SCAN+rVV10 force constants in VASP, 4 runs (99 to 102 atoms): 318 to 762 s each on 16 vCPUs (AMD EPYC, Intel Xeon).", "r²SCAN+rVV10 elastic constants in VASP, 6 runs (99 to 102 atoms): 674 to 1,005 s each on 16 vCPUs (AMD EPYC, Intel Xeon).", "HSE06 levels in VASP, 4 runs (99 to 102 atoms): 102 to 208 s each on 16 vCPUs (AMD EPYC).", "r²SCAN optical spectrum in VASP, 4 runs (99 to 102 atoms): 358 to 805 s each on 16 vCPUs (AMD EPYC, Intel Xeon).", "r²SCAN response to a field in VASP (again, by damped steps, as the Born charges had missed their sum rule), 2 runs (99 to 102 atoms): 994 to 1,548 s each on 16 vCPUs (AMD EPYC, Intel Xeon)."]}